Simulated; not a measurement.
{"formula": "MgB12C2", "space_group": "Imma", "property": "Seebeck coefficient against doping and temperature", "of": {"carriers": "holes"}, "method": {"name": "Boltzmann equation at a constant relaxation time, on HSE06's bands with spin–orbit coupling, as our own script fitted them to its levels and r²SCAN's", "program": "The DFT code and BoltzTraP2 26.3.1", "known_error": "In our only tests with gaps over 1 eV in r²SCAN, on three oxides and TiCoSb, whose gaps reach 2.2 eV, it fell short of all 14 measured coefficients, typically by a third."}, "notes": ["BoltzTraP2 interpolated the bands from 381 k-points that symmetry leaves distinct, and misses further points near the edges by about 2 meV.", "Each mass is that of one parabolic band with as many holes and the same conductivity or Seebeck coefficient.", "The values without an axis are for grains of all orientations side by side.", "While one sign of carrier conducts, the coefficient depends on how the relaxation time changes with energy, and not on its length. The second set of values has scattering in proportion to the density of states, which in doped crystals missed measurements by more, nearly always falling short, and sometimes had the wrong sign.", "Doping only moves the Fermi level in the static crystal's bands, which is crude at 10²¹ per cm³. Phonon drag and polarons are left out, and whether the crystal can be so doped or so heated isn't calculated.", "The remaining notes are on the crystal's structure and ground state.", "The gap in r²SCAN is typically 20 to 30% too narrow, by our tests."], "values": {"net_doping_per_cm3": [1e+18, 1e+19, 1e+20, 1e+21], "seebeck_coefficient_microvolt_per_K": {"300 K": [526, 330, 152, 86], "600 K": [666, 469, 284, 149], "900 K": [754, 556, 363, 192]}, "seebeck_coefficient_with_scattering_by_density_of_states_microvolt_per_K": {"300 K": [486, 289, 99, 3], "600 K": [562, 364, 170, 31], "900 K": [629, 431, 236, 77]}, "seebeck_coefficient_by_axis_microvolt_per_K": {"a": {"300 K": [549, 352, 172, 91], "600 K": [689, 492, 303, 158], "900 K": [770, 572, 377, 200]}, "b": {"300 K": [513, 316, 140, 95], "600 K": [661, 464, 282, 155], "900 K": [754, 557, 364, 194]}, "c": {"300 K": [532, 335, 155, 71], "600 K": [657, 459, 272, 132], "900 K": [740, 542, 348, 180]}}, "conductivity_over_relaxation_time_1e18_per_ohm_m_s": {"300 K": [0.031, 0.31, 3.2, 28], "600 K": [0.029, 0.29, 2.9, 25], "900 K": [0.025, 0.25, 2.5, 23]}, "conductivity_over_relaxation_time_by_axis_1e18_per_ohm_m_s": {"a": {"300 K": [0.019, 0.19, 2.1, 22], "600 K": [0.021, 0.21, 2.2, 21], "900 K": [0.02, 0.2, 2.0, 19]}, "b": {"300 K": [0.044, 0.44, 4.1, 34], "600 K": [0.038, 0.38, 3.6, 32], "900 K": [0.032, 0.32, 3.2, 29]}, "c": {"300 K": [0.031, 0.31, 3.2, 27], "600 K": [0.029, 0.29, 2.8, 23], "900 K": [0.024, 0.24, 2.3, 20]}}, "fermi_level_below_the_valence_band_top_eV": {"300 K": [-0.1, -0.03, 0.05, 0.2], "600 K": [-0.25, -0.13, 0.0, 0.17], "900 K": [-0.45, -0.27, -0.09, 0.12]}, "conductivity_mass_in_electron_masses": {"300 K": [0.9, 0.9, 0.89, 1.0], "600 K": [0.96, 0.96, 0.98, 1.1], "900 K": [1.1, 1.1, 1.1, 1.2]}, "seebeck_mass_in_electron_masses": {"300 K": [1.3, 1.3, 1.3, 3.0], "600 K": [1.9, 1.9, 2.1, 3.0], "900 K": [2.5, 2.5, 2.6, 3.0]}, "highest_power_factor_over_relaxation_time_1e10_W_per_m_K2_s": {"300 K": 21, "600 K": 56, "900 K": 83}, "doping_at_that_power_factor_per_cm3": {"300 K": 1e+21, "600 K": 1e+21, "900 K": 1e+21}, "seebeck_coefficient_at_that_power_factor_microvolt_per_K": {"300 K": 86, "600 K": 149, "900 K": 192}, "with_a_coefficient_of_at_least_100_microvolt_per_K": {"highest_power_factor_over_relaxation_time_1e10_W_per_m_K2_s": {"300 K": 18}, "doping_at_that_power_factor_per_cm3": {"300 K": 6e+20}, "seebeck_coefficient_at_that_power_factor_microvolt_per_K": {"300 K": 101}}, "gap_of_these_bands_eV": 2.94}, "structure": {"cell": {"a": 5.603, "b": 9.802, "c": 7.916}, "sites": [["Mg", "4e", 0, 0.25, 0.1379], ["B", "8h", 0, 0.0936, 0.6814], ["B", "8h", 0, 0.1671, 0.4794], ["B", "16j", 0.1615, 0.0641, 0.3396], ["B", "16j", 0.2396, 0.085, 0.948], ["C", "8h", 0, 0.1619, 0.871]], "relaxed_in": "r²SCAN", "starting_structure": "a calculated one from the Materials Project"}, "ground_state": {"method": "r²SCAN", "program": "dft", "energy_above_hull_meV_per_atom": 0, "magnetic_order": "none"}, "notes_on_the_results": {"notes": ["The bands are r²SCAN's, corrected by a fit to HSE06's own levels at 50 k-points. Near the edges the fit misses a point that is left out of it by about 10 meV, on average.", "The bands have a gap of 2.94 eV, against a gap of 2.41 eV in r²SCAN with spin–orbit coupling.", "Within 0.3 eV of their top, the valence bands have maxima at the zone-boundary point k = (0, 1, 0) (one valley), at Γ (one valley, 0.10 eV lower), at a point near k = (0.31, 0, 0.74) (4 valleys, 0.14 eV lower), at a point near k = (0.29, 0, 0) (2 valleys, 0.17 eV lower) and further off at other points. Here k is in the reciprocal axes of the conventional cell. Valleys with a barrier of under 15 meV between them count as one.", "The highest power factor is sought among the dopings of 10¹⁷ to 10²¹ per cm³ that give the coefficient the carriers' own sign, and leave the Fermi level within 0.5 eV of the gap. At 300, 600 and 900 K it is still rising at one of those limits. At 300 K its coefficient is under 100 μV/K in size, so the carriers' own conduction of heat would leave a poor thermoelectric."]}, "run_times": {"this_property": ["r²SCAN+SOC single point with band energies, 8 runs (30 atoms, 45 k-points): from 9 s (bands at 4 k-points) to 46 s (bands at 112 k-points) on 16 vCPUs (AMD EPYC), summing to 3.5 min.", "Gaussian-process model of a hybrid's correction to the bands, 4 runs: 1 to 2 s each on 4 vCPUs (Intel Xeon), summing to 7 s.", "HSE06+SOC single point with band energies, 3 runs (30 atoms, 3×3×3 k-mesh, light settings): from 86 s (bands at 12 k-points) to 1.8 min (bands at 18 k-points) on 16 vCPUs (AMD EPYC), summing to 4.8 min.", "BoltzTraP2, band interpolation and Boltzmann transport (30 atoms, 10 bands, 381 irreducible k-points): 4 s on 4 vCPUs (Intel Xeon).", "BoltzTraP2, band interpolation and search for valleys (30 atoms, 10 bands, 381 irreducible k-points): 3 s on 4 vCPUs (Intel Xeon).", "Together these used 2.2 vCPU-hours."]}}